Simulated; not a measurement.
{"material": "CoAl(110) on SiC(110) (zinc blende structure)", "family": "metal films on covalent crystals", "design": {"metal": "CoAl(110)", "substrate": "SiC(110)"}, "interface": "CoAl(110) on SiC(110) (zinc blende structure)", "metal_structure": "caesium chloride", "model": "A clean film on a clean face, at 0 K. It is strained to a common cell with at least six of its atoms to a layer, and never to a smaller one or a multiple of that, even where the two lattices match, so it usually meets the face at many different sites. The work of adhesion is the work to part them, or twice the metal's surface energy if that is less. The contact angle follows from it by the Young–Dupré equation.", "method": "r²SCAN+rVV10 with PAW at 450 eV, in the DFT code. The learned potential PET-MAD searched for the face's reconstruction and the film's placing, and DFT relaxed the lowest that it found, with the ceramic's lower half held and the film's outer layers rigid. There is no dipole correction. Each material's crystal and surface energy, and an insulator's band edges, were calculated once beforehand, and aren't among this design's timed runs.", "check_against_measurements": {"summary": "This method failed its check. The work of adhesion was compared with published wetting, mostly read at second hand. Nearly all is of liquid drops, whose works were divided by 0.78, the median ratio of the liquids' measured tensions to the calculated surface energies. On 27 pairs, changes were 0.65 J/m² off, where 0.45 was allowed and predicting none gives 0.61, and the values were 0.7 J/m² too high on average, perhaps because the measured faces were oxidised. Changes of metal on one crystal were 0.44 off, against 0.70, and changes of crystal 0.92, against 0.36. The angle was not scored, and the height and the barrier are unchecked. Only six of the listed crystals were compared, and no film of Sb, Bi or a compound.", "properties": {}}, "warnings": ["A barrier below about 1 eV may be no barrier at all, since r²SCAN's Fermi level stops near its own conduction edge, which lies up to 0.8 eV below HSE06's.", "The film is perfectly ordered, and none of its elements is let gather at a face. Its contact angle is only formal."], "work_of_adhesion_J_per_m2": 3.32, "work_to_part_J_per_m2": 3.32, "work_to_part_before_sides_relax_J_per_m2": 4.56, "work_to_part_by_PET_MAD_J_per_m2": 2.8, "given_back_as_sides_relax_J_per_m2": {"film": 0.49, "ceramic": 0.75}, "contact_angle_degrees": 76, "metal_surface_energy_J_per_m2": 2.67, "ceramic_surface_energy_mean_of_both_faces_J_per_m2": 3.4, "first_layer_above_highest_ceramic_atom_angstrom": 1.84, "first_layer_to_nearest_ceramic_atom": {"Al–C": {"least_angstrom": 2.09, "mean_angstrom": 2.41, "film_atoms": 7, "film_atoms_near_the_least": 4, "near_means_within_angstrom": 0.35}, "Al–Si": {"least_angstrom": 2.35, "mean_angstrom": 2.6, "film_atoms": 7, "film_atoms_near_the_least": 6, "near_means_within_angstrom": 0.35}, "Co–C": {"least_angstrom": 2.04, "mean_angstrom": 2.37, "film_atoms": 7, "film_atoms_near_the_least": 5, "near_means_within_angstrom": 0.35}, "Co–Si": {"least_angstrom": 2.21, "mean_angstrom": 2.46, "film_atoms": 7, "film_atoms_near_the_least": 5, "near_means_within_angstrom": 0.35}}, "in_the_top_angstrom_of_a_cell_of_the_bare_face": "1 C and 1 Si", "area_angstrom2": 80.3, "film_principal_strains": [0.0677, -0.0426], "angle_as_laid_between_film_shortest_in_plane_bond_and_face_shortest_repeat_degrees": 32.2, "k_mesh": [3, 3, 1], "electron_barrier_with_HSE06_edges_eV": 0.58, "ceramic_HSE06_gap_on_its_mesh_eV": 2.22, "barrier_range_over_the_middle_atoms_eV": 0.26, "barrier_definition": "The bulk's HSE06 conduction edge, lined up on the electrostatic potential at the slab's middle atoms, less the slab's r²SCAN+rVV10 Fermi level. The range is the span of those atoms' line-ups. That span is between single sites of a thin, relaxed slab, and isn't the mean's error. In 173 test designs the innermost atoms alone moved the mean by at most about 0.25 eV.", "bulk_HSE06_and_r2SCAN_edges_seconds_on_16_CPUs": 9, "crystals": ["CoAl is indexed in Pm-3m, with a = 2.818 Å, as DFT relaxed it. It started from the Materials Project's entry mp-284, which PET-MAD relaxed first."], "structure_relaxed_by_PET_MAD": {"cell_angstrom": [[0.0, 8.703, 0.0], [-9.231, 0.0, 0.0], [0.0, 0.0, 26.569]], "elements": ["C", "C", "C", "C", "C", "C", "Si", "Si", "Si", "Si", "Si", "Si", "C", "C", "C", "C", "C", "C", "Si", "Si", "Si", "Si", "Si", "Si", "C", "C", "C", "C", "C", "C", "Si", "Si", "Si", "Si", "Si", "Si", "C", "C", "C", "C", "C", "C", "Si", "Si", "Si", "Si", "Si", "Si", "C", "C", "C", "C", "C", "C", "Si", "Si", "Si", "Si", "Si", "Si", "C", "C", "C", "C", "C", "C", "Si", "Si", "Si", "Si", "Si", "Si", "Al", "Al", "Al", "Al", "Al", "Al", "Al", "Co", "Co", "Co", "Co", "Co", "Co", "Co", "Al", "Al", "Al", "Al", "Al", "Al", "Al", "Co", "Co", "Co", "Co", "Co", "Co", "Co", "Al", "Al", "Al", "Al", "Al", "Al", "Al", "Co", "Co", "Co", "Co", "Co", "Co", "Co", "Al", "Al", "Al", "Al", "Al", "Al", "Al", "Co", "Co", "Co", "Co", "Co", "Co", "Co"], "positions_angstrom": [[-4.609, 3.303, 5.5], [-4.609, 7.654, 5.5], [-1.532, 3.303, 5.5], [-1.532, 7.654, 5.5], [-7.686, 3.303, 5.5], [-7.686, 7.654, 5.5], [-6.147, 8.504, 5.724], [-6.147, 4.153, 5.724], [-3.07, 8.504, 5.724], [-3.07, 4.153, 5.724], [-9.224, 8.504, 5.724], [-9.224, 4.153, 5.724], [-6.15, 1.123, 7.006], [-6.15, 5.474, 7.006], [-3.073, 1.123, 7.006], [-3.073, 5.474, 7.006], [-9.228, 1.123, 7.006], [-9.228, 5.474, 7.006], [-4.612, 2.186, 6.974], [-4.612, 6.537, 6.974], [-1.535, 2.186, 6.974], [-1.535, 6.537, 6.974], [-7.689, 2.186, 6.974], [-7.689, 6.537, 6.974], [-4.616, 3.264, 8.569], [-4.616, 7.615, 8.569], [-1.539, 3.264, 8.569], [-1.539, 7.615, 8.569], [-7.693, 3.264, 8.569], [-7.693, 7.615, 8.569], [-6.154, 0.0, 8.569], [-6.154, 4.352, 8.569], [-3.077, 0.0, 8.569], [-3.077, 4.352, 8.569], [0.0, 0.0, 8.569], [0.0, 4.352, 8.569], [-6.149, 1.089, 10.102], [-6.151, 5.44, 10.118], [-3.082, 1.088, 10.128], [-3.074, 5.433, 10.12], [-0.0, 1.1, 10.096], [-0.007, 5.435, 10.1], [-4.617, 2.184, 10.107], [-4.611, 6.526, 10.11], [-1.542, 2.172, 10.107], [-1.54, 6.524, 10.093], [-7.685, 2.174, 10.089], [-7.696, 6.513, 10.071], [-4.613, 3.295, 11.675], [-4.612, 7.63, 11.66], [-1.531, 3.246, 11.654], [-1.534, 7.634, 11.619], [-7.69, 3.281, 11.607], [-7.712, 7.629, 11.56], [-6.17, -0.015, 11.652], [-6.166, 4.384, 11.709], [-3.079, -0.0, 11.698], [-3.048, 4.343, 11.684], [-9.227, 0.008, 11.635], [-9.238, 4.318, 11.639], [-6.196, 1.08, 13.142], [-6.208, 5.552, 13.235], [-3.032, 1.08, 13.24], [-3.055, 5.432, 13.198], [-9.202, 1.002, 13.199], [-9.23, 5.353, 13.169], [-4.622, 2.047, 13.059], [-4.588, 6.466, 13.135], [-1.498, 2.187, 13.225], [-1.494, 6.531, 13.11], [-7.671, 2.183, 13.109], [-7.821, 6.545, 13.033], [-8.806, 10.305, 15.19], [-7.202, 6.77, 15.322], [-15.197, 11.64, 15.187], [-11.329, 8.976, 14.984], [-9.956, 5.254, 15.137], [-13.922, 7.957, 15.208], [-12.568, 12.852, 14.893], [-10.705, 11.597, 15.344], [-9.133, 7.961, 14.778], [-8.055, 12.624, 14.935], [-13.168, 10.461, 15.148], [-12.064, 6.547, 14.984], [-6.544, 9.236, 15.086], [-14.689, 5.315, 15.14], [-9.285, 12.253, 17.116], [-7.998, 8.533, 17.081], [-6.706, 4.736, 17.088], [-11.965, 10.972, 17.166], [-10.609, 7.245, 17.014], [-14.558, 9.772, 17.111], [-13.278, 5.991, 17.088], [-10.005, 9.701, 17.121], [-8.65, 6.03, 17.074], [-7.343, 10.974, 17.102], [-12.573, 8.476, 17.076], [-11.3, 4.789, 17.099], [-15.217, 7.301, 17.18], [-13.903, 12.258, 17.1], [-8.648, 10.369, 19.077], [-7.329, 6.639, 19.077], [-15.242, 11.613, 19.077], [-11.286, 9.126, 19.077], [-9.967, 5.396, 19.077], [-13.923, 7.883, 19.077], [-12.604, 12.856, 19.077], [-10.626, 11.613, 19.077], [-9.307, 7.883, 19.077], [-7.989, 12.856, 19.077], [-13.264, 10.369, 19.077], [-11.945, 6.639, 19.077], [-6.67, 9.126, 19.077], [-14.582, 5.396, 19.077], [-9.307, 12.234, 21.07], [-7.989, 8.504, 21.07], [-6.67, 4.774, 21.07], [-11.945, 10.991, 21.07], [-10.626, 7.261, 21.07], [-14.582, 9.748, 21.07], [-13.264, 6.018, 21.07], [-9.967, 9.748, 21.07], [-8.648, 6.018, 21.07], [-7.329, 10.991, 21.07], [-12.604, 8.504, 21.07], [-11.286, 4.774, 21.07], [-15.242, 7.261, 21.07], [-13.923, 12.234, 21.07]]}, "structure_relaxed_by_DFT": {"cell_angstrom": [[0.0, 8.703, 0.0], [-9.231, 0.0, 0.0], [0.0, 0.0, 26.569]], "elements": ["C", "C", "C", "C", "C", "C", "Si", "Si", "Si", "Si", "Si", "Si", "C", "C", "C", "C", "C", "C", "Si", "Si", "Si", "Si", "Si", "Si", "C", "C", "C", "C", "C", "C", "Si", "Si", "Si", "Si", "Si", "Si", "C", "C", "C", "C", "C", "C", "Si", "Si", "Si", "Si", "Si", "Si", "C", "C", "C", "C", "C", "C", "Si", "Si", "Si", "Si", "Si", "Si", "C", "C", "C", "C", "C", "C", "Si", "Si", "Si", "Si", "Si", "Si", "Al", "Al", "Al", "Al", "Al", "Al", "Al", "Co", "Co", "Co", "Co", "Co", "Co", "Co", "Al", "Al", "Al", "Al", "Al", "Al", "Al", "Co", "Co", "Co", "Co", "Co", "Co", "Co", "Al", "Al", "Al", "Al", "Al", "Al", "Al", "Co", "Co", "Co", "Co", "Co", "Co", "Co", "Al", "Al", "Al", "Al", "Al", "Al", "Al", "Co", "Co", "Co", "Co", "Co", "Co", "Co"], "positions_angstrom": [[-4.609, 3.303, 5.5], [-4.609, 7.654, 5.5], [-1.532, 3.303, 5.5], [-1.532, 7.654, 5.5], [-7.686, 3.303, 5.5], [-7.686, 7.654, 5.5], [-6.147, 8.504, 5.724], [-6.147, 4.153, 5.724], [-3.07, 8.504, 5.724], [-3.07, 4.153, 5.724], [-9.224, 8.504, 5.724], [-9.224, 4.153, 5.724], [-6.15, 1.123, 7.006], [-6.15, 5.474, 7.006], [-3.073, 1.123, 7.006], [-3.073, 5.474, 7.006], [-9.228, 1.123, 7.006], [-9.228, 5.474, 7.006], [-4.612, 2.186, 6.974], [-4.612, 6.537, 6.974], [-1.535, 2.186, 6.974], [-1.535, 6.537, 6.974], [-7.689, 2.186, 6.974], [-7.689, 6.537, 6.974], [-4.616, 3.264, 8.569], [-4.616, 7.615, 8.569], [-1.539, 3.264, 8.569], [-1.539, 7.615, 8.569], [-7.693, 3.264, 8.569], [-7.693, 7.615, 8.569], [-6.154, 0.0, 8.569], [-6.154, 4.352, 8.569], [-3.077, 0.0, 8.569], [-3.077, 4.352, 8.569], [0.0, 0.0, 8.569], [0.0, 4.352, 8.569], [-6.149, 1.102, 10.104], [-6.151, 5.448, 10.116], [-3.08, 1.1, 10.122], [-3.075, 5.444, 10.122], [0.0, 1.11, 10.091], [-0.006, 5.448, 10.094], [-4.617, 2.194, 10.104], [-4.614, 6.536, 10.109], [-1.541, 2.182, 10.105], [-1.54, 6.533, 10.09], [-7.687, 2.185, 10.087], [-7.692, 6.525, 10.073], [-4.612, 3.307, 11.665], [-4.613, 7.651, 11.648], [-1.53, 3.252, 11.648], [-1.529, 7.646, 11.61], [-7.7, 3.3, 11.6], [-7.704, 7.645, 11.558], [-6.17, 0.005, 11.654], [-6.173, 4.394, 11.706], [-3.074, 0.006, 11.683], [-3.046, 4.35, 11.682], [-9.218, 0.018, 11.625], [-9.249, 4.331, 11.626], [-6.19, 1.133, 13.142], [-6.207, 5.577, 13.21], [-3.03, 1.082, 13.226], [-3.062, 5.451, 13.182], [-9.196, 1.016, 13.18], [-9.233, 5.374, 13.145], [-4.6, 2.072, 13.048], [-4.593, 6.487, 13.115], [-1.506, 2.199, 13.231], [-1.484, 6.562, 13.112], [-7.676, 2.214, 13.102], [-7.831, 6.577, 13.035], [-8.805, 10.291, 15.168], [-7.186, 6.687, 15.297], [-15.229, 11.516, 15.164], [-11.319, 8.952, 14.966], [-9.981, 5.161, 15.085], [-13.913, 7.929, 15.198], [-12.563, 12.821, 14.898], [-10.712, 11.56, 15.338], [-9.11, 7.957, 14.772], [-8.012, 12.618, 14.961], [-13.172, 10.406, 15.137], [-12.088, 6.52, 14.939], [-6.57, 9.125, 15.051], [-14.722, 5.151, 15.075], [-9.29, 12.201, 17.09], [-7.995, 8.476, 17.042], [-6.697, 4.679, 17.063], [-11.966, 10.91, 17.139], [-10.615, 7.183, 16.965], [-14.57, 9.711, 17.076], [-13.292, 5.922, 17.027], [-10.011, 9.628, 17.08], [-8.652, 5.966, 17.017], [-7.349, 10.923, 17.072], [-12.576, 8.422, 17.055], [-11.296, 4.746, 17.079], [-15.217, 7.238, 17.146], [-13.904, 12.188, 17.065], [-8.652, 10.315, 19.041], [-7.333, 6.585, 19.041], [-15.245, 11.558, 19.041], [-11.289, 9.072, 19.041], [-9.97, 5.342, 19.041], [-13.926, 7.828, 19.041], [-12.608, 12.802, 19.041], [-10.63, 11.558, 19.041], [-9.311, 7.828, 19.041], [-7.992, 12.802, 19.041], [-13.267, 10.315, 19.041], [-11.948, 6.585, 19.041], [-6.674, 9.072, 19.041], [-14.586, 5.342, 19.041], [-9.311, 12.18, 21.033], [-7.992, 8.45, 21.033], [-6.674, 4.72, 21.033], [-11.948, 10.937, 21.033], [-10.63, 7.207, 21.033], [-14.586, 9.694, 21.033], [-13.267, 5.964, 21.033], [-9.97, 9.694, 21.033], [-8.652, 5.964, 21.033], [-7.333, 10.937, 21.033], [-12.608, 8.45, 21.033], [-11.289, 4.72, 21.033], [-15.245, 7.207, 21.033], [-13.926, 12.18, 21.033]]}, "run_times": ["search of a film's placings with PET-MAD (128 atoms): 111 s on 16 vCPUs (AMD EPYC).", "r²SCAN+rVV10 relaxation of a slab, 5 runs (56 to 128 atoms): 29 to 553 s each on 16 vCPUs (AMD EPYC, Intel Xeon).", "r²SCAN+rVV10 levels of a slab (128 atoms): 56 s on 16 vCPUs (AMD EPYC)."]}